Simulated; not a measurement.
{"formula": "IrSi2", "space_group": "Cmce", "property": "relaxed structure and formation energy", "method": {"name": "r²SCAN", "program": "our DFT code", "known_error": "On alloys and other crystals with few anions or none in our tests, it missed measured formation enthalpies by 0.05 eV per atom and volumes by 1.5% on average. Its competing phases and elements may have used any of our builds. Put on one zero, their energies agreed within 0.13 meV per atom in nine of ten, but about one magnetic run in fifty ended in another state."}, "notes": ["A learned potential took the relaxation's first steps, and DFT finished it. No distortion of lower symmetry was looked for, except any that an order of spins or orbitals brings, so the crystal may be unstable against one.", "The values with spin–orbit coupling rest on a further run, with no atom moved. All the others leave it out. In our tests on six compounds, our DFT code and VASP differed by 0.01 eV per atom on average in the coupling's effect on the formation energy.", "The hull is built from a list of measured and predicted phases of these elements, in the same method. Most of those were relaxed by a learned potential and then loosely by DFT, which in a few left the potential's cell as it was.", "In our tests the cohesive energies of 22 transition metals missed by 0.4 eV per atom on average, and a compound carries its elements' errors in proportion.", "The states at the Fermi level are averaged over about 0.1 eV.", "A label such as Si1 counts that element's sites, in the structure's order.", "The formation energy is relative to fcc Ir and diamond Si."], "values": {"formation_energy_eV_per_atom": -0.519, "energy_above_hull_meV_per_atom": 73, "cohesive_energy_eV_per_atom": 6.01, "band_gap_eV": 0.0, "states_at_fermi_level_per_eV_per_atom": 0.16, "unenhanced_sommerfeld_coefficient_mJ_per_K2_per_mol_of_atoms": 0.38, "density_g_per_cm3": 9.36, "volume_Å3_per_atom": 14.69, "magnetic_order": "none", "formation_energy_with_spin_orbit_eV_per_atom": -0.507, "band_gap_with_spin_orbit_eV": 0.0, "states_at_fermi_level_with_spin_orbit_per_eV_per_atom": 0.19, "dimensions_of_bonding": 3, "is_polar": false, "nearest_neighbours_Å": {"Si–Si": 2.34, "Ir–Si": 2.45}, "neighbours": {"Ir": "8 Si (4 at 2.45 and 4 at 2.54 Å) and 1 Ir at 2.71 Å", "Si1": "4 Ir at 2.45 Å and 6 Si (2 at 2.81, 2 at 2.82 and 2 at 2.90 Å)", "Si2": "3 Si (1 at 2.34 and 2 at 2.90 Å) and 4 Ir at 2.54 Å"}, "lowest_mixture_of_other_formulas": [{"formula": "Ir3Si5", "space_group": "P2_1/c", "share_of_atoms": 0.889, "formation_energy_eV_per_atom": -0.666, "structure_is_from": "the Materials Project"}, {"formula": "Si", "share_of_atoms": 0.111}], "energy_above_that_mixture_meV_per_atom": 73}, "structure": {"cell": {"a": 11.135, "b": 5.632, "c": 5.621}, "sites": [["Ir", "8d", 0.1216, 0, 0], ["Si", "8e", 0.25, 0.2488, 0.25], ["Si", "8f", 0, 0.1473, 0.3528]], "relaxed_in": "r²SCAN", "before_relaxation": {"source": "a guess, made by putting other elements into a known structure and scaling its cell", "space_group": "Cmce", "cell": {"a": 10.897, "b": 5.647, "c": 5.649}, "sites": [["Ir", "8d", 0.1169, 0, 0], ["Si", "8e", 0.25, 0.2483, 0.25], ["Si", "8f", 0, 0.1589, 0.3411]]}}, "notes_on_the_results": {"notes": ["Another structure of this formula, one from the Materials Project in space group Fm-3m, lies 16 meV per atom below the crystal. That structure has a formation energy of −0.534 eV per atom and 15.2 Å³ per atom, and is listed with 3 atoms in its primitive cell. On its own mesh of k-points, that structure's gap is zero in r²SCAN.", "No lower state came from starting with parallel spins.", "It has no gap, as the valence and conduction bands overlap, by at least 0.66 eV.", "With spin–orbit coupling it has no gap, as the valence and conduction bands overlap by at least 0.47 eV. Without it there is none, as they overlap by at least 0.66 eV. The two overlaps come from different k-points, so a change in them needn't all be the coupling's."]}, "run_times": {"relaxation_and_ground_state": ["The learned potential PET-MAD, first guess at the structure, which DFT may not use (12 atoms): 15 s on 4 vCPUs (AMD EPYC).", "Our DFT code, r²SCAN single point, 4 runs (12 atoms): from 8 s (48 k-points, spin-polarised) to 15 s (200 k-points, spin-polarised, light settings) on 4 vCPUs (AMD EPYC), summing to 44 s.", "Our DFT code, r²SCAN single point (12 atoms, 560 k-points): 8 s on 16 vCPUs (AMD EPYC).", "Our DFT code, r²SCAN relaxation, 2 runs (12 atoms): 9 s (256 k-points, 6 steps) and 14 s (560 k-points, 5 steps) on 16 vCPUs (AMD EPYC).", "Our DFT code, r²SCAN single point with band energies, 3 runs (12 atoms, 256 k-points): from 9 s (bands at 64 k-points) to 22 s (bands at 696 k-points) on 16 vCPUs (AMD EPYC), summing to 43 s.", "Our DFT code, r²SCAN single point with band energies (12 atoms, 256 k-points, bands at 40 k-points): 17 s on 4 vCPUs (AMD EPYC).", "Our DFT code, r²SCAN single point with density of states (12 atoms, 5×5×5 k-mesh, 10×10×10 k-mesh for the density of states): 9 s on 16 vCPUs (AMD EPYC).", "Our DFT code, r²SCAN+SOC single point with density of states (12 atoms, 5×5×5 k-mesh, 10×10×10 k-mesh for the density of states): 25 s on 16 vCPUs (AMD EPYC).", "Our DFT code, r²SCAN+SOC single point with band energies (12 atoms, 5×5×5 k-mesh, bands at 14 k-points): 7 s on 16 vCPUs (AMD EPYC).", "Together these used 36 vCPU-minutes."]}}